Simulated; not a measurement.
{"formula": "Sc4Hf2Al3N3", "space_group": "C2/c", "property": "Bader charges", "method": {"name": "r²SCAN, with Bader's analysis of the density", "program": "our DFT code", "known_error": "In our tests on over 100 crystals, our DFT code's and VASP's mean charges of an element differed by 0.01 e in the median, and by about 0.3 e at most, in perchlorates, where our DFT code's match a calculation with all the electrons."}, "notes": ["A Bader charge is not an oxidation state: in a salt it's usually smaller, and in an alloy it also counts how the atoms share the space.", "Our own script averages the atoms' charges, and gives any maximum of the density on a bond between two like atoms of a non-metal or metalloid to those atoms.", "Electrons between the atoms, as in an electride, count as an atom's unless the density has a maximum there.", "The values leave out spin–orbit coupling."], "structure": {"cell": {"a": 9.63, "b": 5.562, "c": 14.68, "beta": 102.68}, "sites": [["Sc", "8f", 0.112, 0.0798, 0.0867], ["Sc", "8f", 0.2194, 0.0857, 0.4133], ["Hf", "8f", 0.0573, 0.4148, 0.9162], ["Al", "4e", 0, 0.9003, 0.25], ["Al", "8f", 0.1583, 0.425, 0.2494], ["N", "4c", 0.25, 0.25, 0], ["N", "8f", 0.0816, 0.2552, 0.5]], "relaxed_in": "r²SCAN", "starting_structure": "a calculated one from the Open Quantum Materials Database"}, "values": {"mean_charges_e": {"Sc": 1.55, "Hf": 1.49, "Al": -1.08, "N": -1.99}, "mean_basin_volumes_Å3": {"Sc": 10.7, "Hf": 15.0, "Al": 26.3, "N": 13.4}}, "ground_state": {"method": "r²SCAN", "program": "our DFT code", "energy_above_hull_meV_per_atom": 119, "magnetic_order": "none"}, "run_times": {"this_property": ["Our DFT code, r²SCAN single point with Bader charges (24 atoms, 243 k-points): 48 s on 16 vCPUs (Intel Xeon)."]}}